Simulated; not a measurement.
{"formula": "Ag4PaF10", "space_group": "I4/m", "property": "electric field gradients and quadrupole couplings", "method": {"name": "r²SCAN", "program": "dft", "known_error": "In our tests on 74 crystals, none a known magnet or with a U, 83 quadrupole couplings lay typically 10% from the measured ones, but small ones can be far off, and in four salts with nearly degenerate d orbitals Fe's Mössbauer splittings were mostly 1.6 to 3 times too large."}, "notes": ["The gradients are for atoms at rest. Vzz is the tensor's principal value of largest size. A site's number counts its element's sites in the structure's order.", "Spin–orbit coupling is left out, which can move the gradients at and beside Pa. In our tests it moved some heavy elements' by next to nothing, and Bi's in Bi₂Se₃ by over half.", "The gradients are those of the magnetic state, whose order, uneven filling of the orbitals or slight distortion can give a site a gradient or an asymmetry that the structure's symmetry forbids. Where it makes a site's atoms differ, the largest is given.", "The remaining notes are on the crystal's structure and ground state.", "Few compounds of Pa have been made, so a missing competing phase is likelier than usual.", "Without a U, r²SCAN can turn an insulating oxide or halide with moments into a metal.", "r²SCAN can give a metal moments that are too large, or that the real one lacks, and can choose the wrong order."], "caution": "Some of these results are doubtful; see the notes after them.", "structure": {"cell": {"a": 8.889, "c": 5.561}, "sites": [["Ag", "8h", 0.1887, 0.4129, 0], ["Pa", "2a", 0, 0, 0], ["F", "4d", 0, 0.5, 0.25], ["F", "16i", 0.1134, 0.1678, 0.2311]], "relaxed_in": "r²SCAN", "starting_structure": "a calculated one from the Alexandria database"}, "values": {"sites": {"Ag": {"Vzz_1e21_V_per_m2": 3.45, "asymmetry": 0.46, "Vzz_axis": "along c"}, "Pa": {"Vzz_1e21_V_per_m2": null}, "F1": {"Vzz_1e21_V_per_m2": -3.59, "asymmetry": 0.0}, "F2": {"Vzz_1e21_V_per_m2": 4.29, "asymmetry": 0.61}}}, "ground_state": {"method": "r²SCAN", "program": "dft", "energy_above_hull_meV_per_atom": 17, "magnetic_order": "ferromagnetic", "kind_of_order_is_decided_in_this_method": false}, "notes_on_the_results": {"notes": ["In 10²¹ V/m², Vzz comes out as −4.14 (asymmetry 0.00) at Pa. That isn't given as a value, since the f shell may be partly filled, and this calculation can't be relied on for which of its orbitals are filled.", "By Löwdin's projections, Ag's d orbitals hold 9.79 electrons, and dxy + dx²−y² − (dxz + dyz)/2 − dz² is +0.08, with z along the axis of Vzz. These counts move charge from anions to cations, so they compare only between sites with like neighbours, and to about 0.03 electron. A positive imbalance makes Vzz more positive, but uneven p orbitals, which aren't counted, often outweigh it.", "At F1 and F2, a coarser mesh of k-points may change the gradient by up to a quarter, or by 0.04 × 10²¹ V/m² where it is small.", "The remaining notes are on the crystal's structure and ground state.", "The magnetic order is undecided, since the lowest states are too close to rank with confidence.", "The ground state's Fermi level lies less than 0.1 eV below a gap of about 2.2 eV, with 1 hole between them for every 15 atoms."]}, "run_times": {"this_property": ["r²SCAN single point with electric field gradients, 2 runs (15 atoms, spin-polarised): 28 s (384 k-points) and 74 s (864 k-points) on 16 vCPUs (Intel Xeon).", "r²SCAN single point (15 atoms, 768 k-points, spin-polarised): 81 s on 16 vCPUs (Intel Xeon).", "Together these used 49 vCPU-minutes."]}}